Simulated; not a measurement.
{"formula": "BaLu2S4", "space_group": "Pnma", "property": "refractive index and optical absorption", "method": {"name": "r²SCAN by independent particles, moved to HSE06's gap, without excitons, local fields, phonons or spin–orbit coupling", "program": "dft", "known_error": "In our tests on 54 crystals with direct gaps over 1.2 eV, it missed the refractive index measured below the gap by 3% on average, while Abbe numbers were about a quarter too high, and absorption near the edge was often only half the measured."}, "notes": ["The onsets share the error of HSE06's gap. In our tests on 150 semiconductors to which it gave 1 to 4 eV, HSE06 missed the measured gap by 0.3 eV on average, and was up to about 1 eV too narrow in ionic ones.", "The remaining notes are on the crystal's structure and ground state.", "The gap in r²SCAN is typically 20 to 30% too narrow, by our tests."], "values": {"refractive_index_at_long_wavelengths": 2.35, "electronic_permittivity": 5.52, "refractive_index_at_589_nm": 2.46, "refractive_index_at_589_nm_by_polarisation": {"along a": 2.43, "along b": 2.49, "along c": 2.47}, "birefringence_at_long_wavelengths": 0.047, "birefringence_at_589_nm": 0.06, "abbe_number": null, "onset_of_direct_absorption_at_1_per_μm_eV": 3.49, "onset_above_band_gap_eV": 0.89, "onset_of_direct_absorption_at_10_per_μm_eV": 4.11, "direct_absorption_at_589_nm_per_μm": 0, "efficiency_of_an_ideal_solar_cell_0.5_μm_thick_by_direct_absorption_percent": 1.9}, "structure": {"cell": {"a": 12.17, "b": 3.959, "c": 14.304}, "sites": [["Ba", "4c", 0.241, 0.25, 0.1631], ["Lu", "4c", 0.064, 0.25, 0.3914], ["Lu", "4c", 0.0794, 0.25, 0.8994], ["S", "4c", 0.0819, 0.25, 0.5756], ["S", "4c", 0.2941, 0.25, 0.8426], ["S", "4c", 0.3787, 0.25, 0.5235], ["S", "4c", 0.4757, 0.25, 0.2833]], "relaxed_in": "r²SCAN", "starting_structure": "a measured one from the Crystallography Open Database"}, "ground_state": {"method": "r²SCAN", "program": "dft", "energy_above_hull_meV_per_atom": 0, "magnetic_order": "none"}, "notes_on_the_results": {"notes": ["Every transition is moved up by 0.56 eV, which makes the least direct gap 2.59 eV, as in HSE06. That is also its band gap.", "The transition across r²SCAN's least direct gap, at Γ, is forbidden or nearly so: its Kane energy 2|p|²/m is under 0.01 eV. The first transition at that point whose mean Kane energy is 1 eV or more lies 1.16 eV higher.", "Direct absorption that is under 1 per μm, but can still matter in a thick piece, begins at the least direct gap of 2.59 eV.", "Some polarisation reaches 1 per μm at 3.32 eV, and at 3.60 eV all of them do, a spread of 0.28 eV. By axis, it is first reached at 3.48 eV along a, 3.60 eV along b and 3.32 eV along c.", "Up to 10 eV, the mean ε₂, smoothed by 0.1 eV, has peaks of 8.5 at 5.0 eV and 7.7 at 7.4 eV.", "The mean index rises by 0.0906 from 656 to 486 nm, for an Abbe number of 16.1, which doesn't count, since the crystal absorbs at or near those wavelengths.", "Sunlight (AM1.5G) offers 5.1 mA/cm² above the band gap of 2.59 eV, of which a film 500 nm thick on a mirror, with no reflection at its front, absorbs 0.9. With only the radiative loss of a perfect absorber with that gap, a film's efficiency would be 1.9%."]}, "run_times": {"this_property": ["HSE06 single point with band energies (28 atoms, 12 k-points, bands at 2 k-points): 38 s on 32 vCPUs (AMD EPYC).", "r²SCAN single point with independent-particle optics (28 atoms, 24 k-points, 354 bands, k·p interpolation between the k-points): 4.0 min on 4 vCPUs (AMD EPYC).", "r²SCAN single point with independent-particle optics (28 atoms, 24 k-points, 1 k-point for the optics, 108 empty bands): 75 s on 4 vCPUs (AMD EPYC).", "Together these used 41 vCPU-minutes."]}}